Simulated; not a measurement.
{"formula": "RaCeO3", "space_group": "Imma", "property": "spin–orbit splittings at the band edges", "method": {"name": "r²SCAN with spin–orbit coupling", "program": "dft", "known_error": "In our tests on 11 semiconductors with no atom heavier than tellurium, r²SCAN's split-off energies were typically 5% under the measured ones (in Carrier and Wei, arXiv:cond-mat/0403409), while its gaps are usually too narrow, and its spin splittings have had only one test against measurement (Sakano et al., arXiv:1205.3005)."}, "notes": ["The bands, and so the gap, were made self-consistent with spin–orbit coupling, with no atom moved.", "The crystal has an inversion, which with time reversal keeps every level twofold, so no band's spins are split.", "The remaining notes are on the crystal's structure and ground state.", "Nearly all the compounds of Ra from which the hull is built are copies of like elements' compounds, so a missing competing phase is likelier than usual.", "The gap in r²SCAN is typically 20 to 30% too narrow, by our tests.", "With spin–orbit coupling a gap in r²SCAN is usually too narrow, so it needn't be nearer the real one than the gap without."], "values": {"r²SCAN_gap_without_the_coupling_eV": 2.46, "r²SCAN_gap_with_the_coupling_eV": 2.2, "valence_top_at": "Γ", "conduction_bottom_at": "Γ", "valence_split_off_energy_eV": 0.56, "valence_spin_splitting_meV": 0, "valence_spin_splitting_coefficient_α_eV_Å": 0, "conduction_spin_splitting_meV": 0, "conduction_spin_splitting_coefficient_α_eV_Å": 0}, "structure": {"cell": {"a": 6.295, "b": 8.888, "c": 6.346}, "sites": [["Ra", "4e", 0, 0.25, 0.4957], ["Ce", "4a", 0, 0, 0], ["O", "4e", 0, 0.25, 0.9398], ["O", "8g", 0.25, 0.0327, 0.25]], "relaxed_in": "r²SCAN", "starting_structure": "a guess, made by putting other elements into another crystal's structure, with its cell estimated from like compounds, by learned potentials and a fit to DFT's volumes"}, "ground_state": {"method": "r²SCAN", "program": "dft", "energy_above_hull_meV_per_atom": 0, "magnetic_order": "none"}, "notes_on_the_results": {"notes": ["Without the coupling, the valence edge at Γ has three levels within 89 meV. With it, the second pair of levels there lies 68 meV lower than the first, and the third 602 meV lower. That fits one threefold level which the crystal field has split, with a split-off energy of 565 meV, though the levels' orbitals weren't examined.", "Without the coupling, the conduction edge isn't a threefold level that lies clear of the other bands, so it gets no split-off energy."]}, "run_times": {"this_property": ["r²SCAN+SOC single point with band energies (10 atoms, 4×4×4 k-mesh, with a search for the band edges over many further k-points): 45 s on 16 vCPUs (AMD EPYC)."]}}